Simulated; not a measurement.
{"conductor": "RhAl (CsCl type)", "boundary": "Σ29 (423)[11-2] symmetric tilt boundary", "disorientation_deg": 46.4, "series": ["The resistance of grain boundaries in RhAl (CsCl type): symmetric tilt about [11-2]", "The resistance of the Σ29 (423)[11-2] symmetric tilt boundary in cubic conductors"], "method": "Landauer transmission at zero bias between two semi-infinite perfect crystals, from plane-wave PAW DFT in our DFT code, in r²SCAN, PBEsol and LAK (the meta-GGA of Lebeda, Aschebrock and Kümmel), all on one structure. The junction's potential comes from a slab of 174 atoms, with about 15 Å or more of each crystal, k-points that span 38 Å or more, a Gaussian smearing of 0.1 eV and no search for lower electronic states. The program then solved that slab again with Fermi–Dirac occupations at 300 K, on k-points that it chose for an error of 1% in the resistance (288 inequivalent ones in r²SCAN, where the table of runs counts the first run's). Each crystal's potential comes from a bulk run of its own. The plane waves fade out smoothly around 450 eV in r²SCAN, 360 eV in PBEsol and 570 eV in LAK. The conductance per area, G, is averaged over the electrons' energies at 300 K, with the atoms at rest, and is summed over 754 inequivalent k-points in r²SCAN, which the program refined. With G₁ and G₂ the perfect crystals' ballistic conductances, the specific resistance is 1/G − (1/G₁ + 1/G₂)/2, a formula that takes the arriving electrons' directions to be randomised. 1 fΩ m² is 10⁻¹⁵ Ω m².", "structure_found_by": "The clean boundary is flat, ordered and at 0 K. 523 trials on interatomic potentials, ranked by the learned potential PET-MAD, proposed its forms, at the crystal's own composition. r²SCAN relaxed the best in a periodic bicrystal, whose boundaries are about 13 Å apart, and this is the lowest that ended soundly, or the simplest that ties with it. It was then set between two perfect crystals at r²SCAN's lattice, which were held at the offset of that bicrystal's grains, and r²SCAN relaxed the 19 Å between them again, in a slab with about 7 Å or more of each.", "tests": "On 15 ordered grain boundaries in 11 conductors, 25 Å of each crystal in the slab changed the resistance by at most 0.5%. Relaxing a region about 10 Å thicker around each of those boundaries changed its resistance by at most 2%. As a second code, SIESTA with TBtrans repeated 200 of our smaller ordered boundaries in PBEsol, on the same structures and by the same formula. Of those, 95 had a guest, and 183 were drawn at random. It gave no result on 2 more. Our DFT code's whole resistance differed from SIESTA's by a median 1.3%, and by at most 20%.", "lab_check": "We found no usable measurement of the resistance of a boundary or fault in such a compound. On elemental metals' clean boundaries this method missed its lab check, as in earlier studies, since real polycrystals resisted up to several times as much.", "doubts": ["Some of these results are doubtful; see the notes after them."], "results": {"r²SCAN": {"specific_resistance_fOhm_m2": 2.98, "conductance_per_fOhm_m2": 0.1871, "perfect_crystal's_ballistic_conductance_per_fOhm_m2": 0.423, "percent_of_channels_reflected": 55.7, "program's_estimate_of_the_k_sum's_error_in_the_conductance_percent": 0.6}, "PBEsol": {"specific_resistance_fOhm_m2": 2.93, "conductance_per_fOhm_m2": 0.1907, "perfect_crystal's_ballistic_conductance_per_fOhm_m2": 0.432, "percent_of_channels_reflected": 55.9, "program's_estimate_of_the_k_sum's_error_in_the_conductance_percent": 0.7}, "LAK": {"specific_resistance_fOhm_m2": 3.09, "conductance_per_fOhm_m2": 0.1805, "perfect_crystal's_ballistic_conductance_per_fOhm_m2": 0.408, "percent_of_channels_reflected": 55.8, "program's_estimate_of_the_k_sum's_error_in_the_conductance_percent": 0.6}}, "range_across_methods_as_percent_of_their_mean": 5.4, "resistivity_that_one_such_boundary_across_a_line_every_10_nm_would_add_uOhm_cm": {"r²SCAN": 29.8, "PBEsol": 29.3, "LAK": 30.9}, "copper_calculated_likewise": {"boundary": "Σ5 (210)[001] symmetric tilt boundary", "specific_resistance_fOhm_m2": {"r²SCAN": 0.142, "PBEsol": 0.14, "LAK": 0.146}, "this_boundary's_over_that": {"r²SCAN": 21, "PBEsol": 21, "LAK": 21}}, "the_boundary": {"about": "In r²SCAN, for the clean boundary in the periodic bicrystal. A bond joins unlike atoms within 3.22 Å. An atom is disturbed if its neighbours lie, as a root mean square, over a tenth of the shortest bond from their places in either grain.", "lattice_constants_A": [2.979, 2.979, 2.979], "energy_J_m2": 1.609, "excess_volume_A3_per_A2": 0.4, "repeat's_area_A2": 47.8, "the_boundary's_plane_is": "no mirror or glide plane", "disturbed_atoms_per_nm2": 35.6, "net_bonds_missing_per_nm2": 12.6, "shortest_distances_A": {"bicrystal": {"Al–Al": 2.5, "Al–Rh": 2.35, "Rh–Rh": 2.73}, "bulk": {"Al–Al": 2.98, "Al–Rh": 2.58, "Rh–Rh": 2.98}}}, "its_electrons": {"method": "r²SCAN", "percent_reflected_at_0.15_eV_below_the_Fermi_level_at_it_and_0.15_eV_above": [55, 56, 59], "least_and_most_Bader_charge_e": {"between_the_crystals": {"Al": [1.75, 2.15], "Rh": [-2.57, -1.76]}, "in_the_lower_crystal": {"Rh": -2.15, "Al": 2.15}}}, "structure": {"repeat_in_the_plane_A": [[7.2959, 0.0, 0.0], [1.216, 6.5483, 0.0]], "lower_crystal": {"fills_the_heights_below_A": 3.341, "vectors_A": [[-1.216, -6.5483, 0.0], [7.2959, 0.0, 0.0], [-3.648, -2.0322, 0.5531]], "atoms_A": [["Rh", 2.512, 3.672, 3.756], ["Al", 2.512, 4.35, 6.245]]}, "atoms_between_A": [["Al", 3.728, 1.41, 3.473], ["Rh", 2.518, 3.666, 3.758], ["Al", 1.303, 5.926, 4.025], ["Rh", 6.164, 1.633, 4.307], ["Al", 4.945, 3.89, 4.584], ["Rh", 3.729, 6.151, 4.861], ["Al", 1.304, 1.858, 5.14], ["Rh", 7.385, 4.119, 5.392], ["Al", 6.16, 6.366, 5.68], ["Rh", 3.731, 2.077, 5.968], ["Al", 2.528, 4.34, 6.261], ["Rh", 0.086, 0.048, 6.513], ["Al", 6.161, 2.303, 6.779], ["Rh", 4.956, 4.562, 7.05], ["Al", 2.515, 0.273, 7.387], ["Rh", 1.299, 2.541, 7.604], ["Al", 7.399, 4.779, 7.887], ["Rh", 4.95, 0.474, 8.149], ["Al", 3.71, 2.755, 8.507], ["Rh", 2.537, 5.005, 8.724], ["Al", 7.415, 0.714, 9.006], ["Rh", 6.165, 2.979, 9.207], ["Al", 4.929, 5.221, 9.632], ["Rh", 2.524, 0.903, 9.857], ["Al", 1.323, 3.173, 10.205], ["Rh", 7.438, 5.411, 10.338], ["Al", 4.95, 1.089, 10.534], ["Rh", 3.671, 3.445, 10.955], ["Rh", 7.397, 1.338, 11.407], ["Al", 2.6, 5.654, 11.423], ["Al", 6.141, 3.673, 11.573], ["Al", 7.218, 6.12, 12.76], ["Rh", 4.9, 1.823, 12.77], ["Rh", 1.11, 3.808, 12.836], ["Al", 2.348, 1.514, 12.87], ["Rh", 4.743, 5.708, 13.514], ["Al", 6.048, 3.548, 14.066], ["Rh", 7.27, 1.291, 14.223], ["Al", 2.367, 5.553, 14.307], ["Rh", 3.527, 3.296, 14.688], ["Al", 4.752, 0.987, 15.001], ["Rh", 7.256, 5.347, 15.243], ["Al", 1.177, 3.092, 15.44], ["Rh", 2.357, 0.81, 15.767], ["Al", 4.76, 5.114, 15.996], ["Rh", 6.007, 2.866, 16.417], ["Al", 7.24, 0.612, 16.61], ["Rh", 2.349, 4.899, 16.896], ["Al", 3.559, 2.641, 17.117], ["Rh", 4.79, 0.37, 17.454], ["Al", 7.224, 4.674, 17.716], ["Rh", 1.147, 2.416, 18.002], ["Al", 2.356, 0.158, 18.236], ["Rh", 4.781, 4.452, 18.553], ["Al", 6.001, 2.187, 18.839], ["Rh", 8.436, 6.482, 19.105], ["Al", 2.359, 4.225, 19.363], ["Rh", 3.57, 1.964, 19.647], ["Al", 5.999, 6.252, 19.928], ["Rh", 7.222, 4.0, 20.209], ["Al", 1.141, 1.741, 20.475], ["Rh", 3.568, 6.034, 20.754], ["Al", 4.784, 3.776, 21.029], ["Rh", 6.001, 1.516, 21.307], ["Al", 1.139, 5.809, 21.589], ["Rh", 2.354, 3.549, 21.857]], "upper_crystal": {"fills_the_heights_above_A": 21.996, "vectors_A": [[1.216, 6.5483, 0.0], [-7.2959, 0.0, 0.0], [3.648, 2.0322, 0.5531]], "atoms_A": [["Rh", 5.999, 2.876, 16.327], ["Al", 5.999, 2.199, 18.816]]}}, "notes_on_the_results": {"doubts": ["In the transmission's longer slab r²SCAN leaves a force of 0.12 eV/Å on a relaxed atom."]}, "run_times": ["r²SCAN relaxation between two leads, in our DFT code (116 atoms): 12 s on one H200.", "r²SCAN transmission in our DFT code (174 atoms): 756 s on one H200.", "PBEsol transmission in our DFT code (174 atoms): 412 s on one H200.", "LAK transmission in our DFT code (174 atoms): 2,392 s on one H200."]}